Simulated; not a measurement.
{"formula": "Sr4CrRuO8", "space_group": "Cmmm", "property": "electronic permittivity and Born charges", "method": {"name": "HSE06 perturbation theory, with the ions held, on the structure from r²SCAN+U (U = 1 eV on Cr), in its magnetic order", "program": "dft", "known_error": "In our tests of HSE06 on 15 magnetic insulators, beside four in which it gave no value or didn't finish, the electronic permittivity was typically 6% from the measured one, and no crystal's mean error was much over 10%, except in two compounds of Eu, whose values were 20 and 51% too high, but no tested crystal had a moment on a 4d or 5d metal."}, "notes": ["The indices and the reflectance, at normal incidence, hold well below the gap and above the vibrations, and the polarisability is by Clausius and Mossotti's relation. A single permittivity is a mean over directions, and the single index and the reflectance follow from the mean electronic permittivity. The principal indices are listed lowest first, and the birefringence is their spread.", "Tensors have x along a and y in the plane of a and b, and a Born tensor is that of the atom at its site's listed position, with a row for each direction of the field. An element's sites are numbered in the structure's order.", "The structure's stability wasn't tested in HSE06.", "The remaining notes are on the crystal's structure and ground state.", "r²SCAN+U can choose the wrong magnetic order, or give one to a crystal that really has none."], "caution": "Some of these results are doubtful; see the notes after them.", "structure": {"cell": {"a": 5.452, "b": 12.643, "c": 5.449}, "sites": [["Sr", "4i", 0, 0.3531, 0], ["Sr", "4j", 0, 0.1448, 0.5], ["Cr", "2a", 0, 0, 0], ["Ru", "2c", 0.5, 0, 0.5], ["O", "4i", 0, 0.1599, 0], ["O", "4j", 0, 0.3409, 0.5], ["O", "8o", 0.2504, 0, 0.2515]], "relaxed_in": "r²SCAN+U (U = 1 eV on Cr)", "starting_structure": "a guess, made by putting other elements into another crystal's structure, and relaxing or resizing it with learned potentials"}, "values": {"electronic_permittivity": 5.1, "refractive_index": 2.26, "principal_refractive_indices": [2.099, 2.33, 2.335], "birefringence": 0.235, "reflectance_below_the_gap": 0.149, "electronic_polarisability_Å3_per_formula_unit": 25.9, "electronic_permittivity_tensor": [[5.45, 0, 0], [0, 4.41, 0], [0, 0, 5.43]], "born_charges_e": [{"site": "Sr1", "mean": 2.47, "tensor": [[2.13, 0, 0], [0, 2.66, 0], [0, 0, 2.62]]}, {"site": "Sr2", "mean": 2.55, "tensor": [[2.69, 0, 0], [0, 2.78, 0], [0, 0, 2.16]]}, {"site": "Cr", "mean": 3.53, "tensor": [[3.71, 0, 0], [0, 3.14, 0], [0, 0, 3.74]]}, {"site": "Ru", "mean": 6.64, "tensor": [[7.6, 0, 0], [0, 4.83, 0], [0, 0, 7.47]]}, {"site": "O1", "mean": -2.43, "tensor": [[-2.05, 0, 0], [0, -3.21, 0], [0, 0, -2.04]]}, {"site": "O2", "mean": -2.48, "tensor": [[-1.84, 0, 0], [0, -3.75, 0], [0, 0, -1.84]]}, {"site": "O3", "mean": -2.6, "tensor": [[-3.3, 0, -1.65], [0, -1.23, 0], [-1.68, 0, -3.25]]}]}, "ground_state": {"method": "r²SCAN+U", "program": "dft", "energy_above_hull_meV_per_atom": 0, "magnetic_order": "ferrimagnetic"}, "notes_on_the_results": {"notes": ["Where the gap without exact exchange is narrow or closed, as it is here, HSE06's electronic permittivity can be far off.", "The remaining notes are on the crystal's structure and ground state.", "The crystal has moments on Ru, which has no U, and in our tests on such compounds the gap in r²SCAN+U was typically a third of HSE06's.", "The ground state leaves out spin–orbit coupling, which is strong on Ru, and can change or remove the moments, and with them the order and any gap."]}, "run_times": {"this_property": ["HSE06 single point (14 atoms, 48 k-points, spin-polarised): 43 s on 16 vCPUs (Intel Xeon).", "HSE06 DFPT permittivity and Born charges with their ground state (14 atoms, 48 k-points, further k-points of its own for the field's response, spin-polarised): 5.6 min on 32 vCPUs (Intel Xeon).", "Together these used 3.2 vCPU-hours."]}}